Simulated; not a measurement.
{"formula": "CaFeF5", "space_group": "P2_1/c", "property": "altermagnetism and spin splitting", "method": {"name": "r²SCAN+U (U = 2.5 eV on Fe)", "program": "dft", "known_error": "Its classing of a given order agreed with a second analysis for all 137 antiferromagnets in our tests, so it is as sure as the calculated order and structure."}, "notes": ["The remaining notes are on the crystal's structure and ground state.", "In our tests on five chlorides and bromides, the gap in r²SCAN with a U was up to 1.5 eV too narrow. We have tested no fluoride, whose gap may be several eV too narrow.", "r²SCAN+U can choose the wrong magnetic order, or give one to a crystal that really has none."], "caution": "Some of these results are doubtful; see the notes after them.", "values": {"is_altermagnet": false, "largest_spin_moment_within_a_sphere_μB": 4.03, "best_other_order_less_best_altermagnet_meV_per_magnetic_atom": -0.2}, "structure": {"cell": {"a": 5.494, "b": 10.118, "c": 7.601, "beta": 109.79}, "sites": [["Ca", "4e", 0.0308, 0.02, 0.2549], ["Fe", "4e", 0.3934, 0.2457, 0.6], ["F", "4e", 0.104, 0.1196, 0.5551], ["F", "4e", 0.1434, 0.1117, 0.0037], ["F", "4e", 0.3254, 0.64, 0.3615], ["F", "4e", 0.3467, 0.2023, 0.3371], ["F", "4e", 0.3867, 0.6004, 0.8089]], "relaxed_in": "r²SCAN+U (U = 2.5 eV on Fe)", "starting_structure": "a measured one from the Crystallography Open Database"}, "ground_state": {"method": "r²SCAN+U", "program": "dft", "energy_above_hull_meV_per_atom": 15, "magnetic_order": "antiferromagnetic"}, "notes_on_the_results": {"notes": ["In the calculated order, spins are opposed in all of the Fe–Fe pairs at 3.80 Å and in all at 5.44 Å. The real crystal's pattern can be another.", "It isn't an altermagnet, since an inversion takes one spin's atoms to the other's, which makes the two spins' bands the same at every k-point. Of the orders that were searched, the best altermagnet lies within 0.5 meV per Fe of it, which is too close to rank. That compares the best order of each sort on the structure and k-points of the search's rougher runs, and so leaves out what each gains by relaxing."]}}